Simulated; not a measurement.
{"formula": "Ba2CeRuO6", "space_group": "Fm-3m", "property": "Bader charges", "method": {"name": "r²SCAN, with Bader's analysis of the density", "program": "our DFT code", "known_error": "In our tests on over 100 crystals, our DFT code's and VASP's mean charges of an element differed by 0.01 e in the median, and by about 0.3 e at most, in perchlorates, where our DFT code's match a calculation with all the electrons."}, "notes": ["A Bader charge is not an oxidation state: in a salt it's usually smaller, and in an alloy it also counts how the atoms share the space.", "Our own script averages the atoms' charges, and gives any maximum of the density on a bond between two like atoms of a non-metal or metalloid to those atoms.", "Electrons between the atoms, as in an electride, count as an atom's unless the density has a maximum there.", "The remaining notes are on the crystal's structure and ground state.", "r²SCAN leaves the 4f electron of trivalent Ce at the Fermi level, which can make an insulator a metal. A partly filled 4f shell has several states in r²SCAN, and a calculation can end in one that is up to 0.1 eV per atom above the lowest.", "Without a U, r²SCAN can turn an insulating oxide or halide with moments into a metal.", "r²SCAN can give a metal moments that are too large, or that the real one lacks, and can choose the wrong order."], "caution": "The crystal's structure or ground state is in some doubt; see the notes after the results.", "values": {"mean_charges_e": {"Ba": 1.59, "Ce": 2.25, "Ru": 1.9, "O": -1.22}, "mean_basin_volumes_Å3": {"Ba": 22.9, "Ce": 14.9, "Ru": 10.4, "O": 13.1}}, "structure": {"cell": {"a": 8.431}, "sites": [["Ba", "8c", 0.25, 0.25, 0.25], ["Ce", "4a", 0, 0, 0], ["Ru", "4b", 0.5, 0.5, 0.5], ["O", "24e", 0.2638, 0, 0]], "relaxed_in": "r²SCAN", "starting_structure": "a calculated one from the Alexandria database"}, "ground_state": {"method": "r²SCAN", "program": "our DFT code", "energy_above_hull_meV_per_atom": 0, "magnetic_order": "ferromagnetic", "kind_of_order_is_decided_in_this_method": false}, "notes_on_the_results": {"notes": ["The remaining notes are on the crystal's structure and ground state.", "The magnetic order is undecided, since the lowest states are too close to rank with confidence.", "A distortion to a lower symmetry strains the crystal by up to 0.8% and shifts atoms by up to 0.02 Å, which is averaged out in the structure that is given.", "The ground state leaves out spin–orbit coupling, which is strong on Ru, and can change or remove the moments, and with them the order and any gap."]}, "run_times": {"this_property": ["Our DFT code, r²SCAN single point with Bader charges (10 atoms, 676 k-points, spin-polarised): 25 s on 16 vCPUs (Intel Xeon)."]}}